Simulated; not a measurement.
{"formula": "YRuCuGe2", "space_group": "I-4m2", "property": "orbital make-up of the electronic states", "method": {"name": "r²SCAN, with Löwdin's projections of the states", "program": "our DFT code", "known_error": "In our tests on 61 crystals, our DFT code and VASP agreed within 0.05 eV on a centre and 1 point on a share nine times in ten, but another choice of orbitals often changes a share by 10 to 60% of itself, and typically moves a centre by 0.1 eV, or by 0.3 for an early metal's d and 0.7 for a metal's p."}, "notes": ["Our DFT code projects the states on free atoms' orbitals, made orthogonal by Löwdin's method, and our own script averages over energy, so counts and shares are approximate.", "A shell's centre is the mean energy of the middle 80% of its filled states, over all its element's atoms, and its marks are the means around their 10% and 90% points. Its count includes its share of the bonds, so a formally empty shell has one too.", "Energies are from the Fermi level, and states are counted down to −12 eV, or −17 for Y 4d, Ge 4s and Ge 4p. A shell may have gaps between its marks, so its centre is a mean and needn't be a level. Weight in a distant band can pull a mark far out, and the centre too.", "Densities of states are of both spins, and are converged to about 5%, except beside narrow peaks and in dips. Those at the Fermi level are averaged over about 0.1 eV, so beside a steep edge they take in its tail.", "The rest of the states lies in shells that aren't named, such as most elements' outer s, or in no orbital, as between the atoms. Most metals' empty p shells aren't projected on, so their neighbours' counts and shares take in part of that weight.", "The d shell of Y is wide enough to take in part of the neighbours' states, so its weight in the filled states and at the Fermi level can be too high."], "caution": "The crystal's structure or ground state is in some doubt; see the notes after the results.", "values": {"filled_shells": {"Y 4d": {"electrons_per_atom": 2.1, "centre_eV": -2.72, "lower_mark_eV": -8.3, "upper_mark_eV": -0.3}, "Ru 4d": {"electrons_per_atom": 7.6, "centre_eV": -2.42, "lower_mark_eV": -5.0, "upper_mark_eV": -0.6}, "Cu 3d": {"electrons_per_atom": 9.7, "centre_eV": -3.71, "lower_mark_eV": -4.7, "upper_mark_eV": -2.5}, "Ge 4s": {"electrons_per_atom": 1.3, "centre_eV": -9.56, "lower_mark_eV": -11.1, "upper_mark_eV": -5.0}, "Ge 4p": {"electrons_per_atom": 3.0, "centre_eV": -3.73, "lower_mark_eV": -6.5, "upper_mark_eV": -1.1}}, "states_at_the_fermi_level_per_eV_per_atom": 0.5, "mean_states_per_eV_per_atom_in_ranges_from_the_fermi_level": {"−1.5 to 0 eV": 0.59, "−0.3 to 0 eV": 0.63, "0 to 0.3 eV": 0.59, "0 to 1.5 eV": 0.43}, "shares_at_the_fermi_level_percent": {"Ru 4d": 40, "Y 4d": 23, "Ge 4p": 20, "Cu 3d": 8, "Ge 4s": 2, "the rest": 7}, "states_at_the_fermi_level_per_eV_per_atom_of_its_element": {"Y 4d": 0.57, "Ru 4d": 1.0, "Cu 3d": 0.19, "Ge 4s": 0.028, "Ge 4p": 0.25}}, "structure": {"cell": {"a": 4.049, "c": 10.446}, "sites": [["Y", "2a", 0, 0, 0], ["Ru", "2c", 0, 0.5, 0.25], ["Cu", "2d", 0, 0.5, 0.75], ["Ge", "4e", 0, 0, 0.3796]], "relaxed_in": "r²SCAN", "starting_structure": "a calculated one from the Alexandria database"}, "ground_state": {"method": "r²SCAN", "program": "our DFT code", "energy_above_hull_meV_per_atom": 95, "magnetic_order": "antiferromagnetic", "kind_of_order_is_decided_in_this_method": false}, "notes_on_the_results": {"notes": ["Within 1.5 eV of the Fermi level the density of states, per eV and atom and averaged over about 0.1 eV, is highest (0.85) at the lower end of that range. Within 1.5 eV of the Fermi level it is lowest (0.20) at the upper end of that range.", "The remaining notes are on the crystal's structure and ground state.", "The magnetic order is undecided, since the lowest states are too close to rank with confidence. Only some starts reach its moments, and DFT often gives such a metal moments that the real one lacks, so this one's may not be real.", "The ground state leaves out spin–orbit coupling, which is strong on Ru, and can change or remove the moments, and with them the order and any gap."]}, "run_times": {"this_property": ["Our DFT code, r²SCAN single point with density of states (10 atoms, 294 k-points, 2,028-point k-mesh for the density of states, spin-polarised): 3.2 min on 16 vCPUs (Intel Xeon)."]}}